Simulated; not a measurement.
{"formula": "Cs3HoY2S6", "space_group": "C2/m", "property": "band gap", "method": {"name": "HSE06, without phonons or spin–orbit coupling", "program": "our DFT code", "known_error": "In our tests on six semiconductors with 4f electrons in the core, HSE06's gap was narrower than the measured one, mostly an edge of absorption, by 0.35 eV on average and by up to 0.6."}, "notes": ["HSE06's band edges were sought on its k-mesh, at points where the ground state's bands lie at or near their edges, and where its own levels pointed to a narrower gap. So a place that symmetry doesn't fix is usually taken from those bands, and is only rough.", "Real 4f levels can lie within the gap, and absorb light below it.", "Coordinates of k are in the reciprocal axes of the conventional cell.", "The remaining notes are on the crystal's structure and ground state.", "Ho is calculated as trivalent, with its 4f electrons held in the core, so their moment and levels are left out. Its PAW file is pslibrary's, regenerated with an added f projector that was set by agreement with VASP."], "structure": {"cell": {"a": 7.019, "b": 12.156, "c": 8.353, "beta": 106.27}, "sites": [["Cs", "2a", 0, 0, 0], ["Cs", "4g", 0, 0.3331, 0], ["Ho", "2d", 0, 0.5, 0.5], ["Y", "4h", 0, 0.1666, 0.5], ["S", "4i", 0.2293, 0, 0.683], ["S", "8j", 0.2266, 0.3342, 0.6827]], "relaxed_in": "r²SCAN+rVV10", "starting_structure": "a calculated one from the Alexandria database"}, "values": {"band_gap_eV": 3.04, "gap_type": "indirect", "valence_top_at": "Γ", "conduction_bottom_at": "zone-boundary point k = (0.5, 0.5, −0.5)", "least_direct_gap_eV": 3.38, "least_direct_gap_at": "near k = (0.5, 0.39, −0.5)"}, "ground_state": {"method": "r²SCAN+rVV10", "program": "our DFT code", "energy_above_hull_meV_per_atom": 3, "band_gap_eV": 2.44, "magnetic_order_without_4f_moments": "none"}, "run_times": {"this_property": ["Our DFT code, HSE06 single point with band energies (12 atoms, 30 k-points, bands at 5 k-points): 4.4 min on 16 vCPUs (Intel Xeon)."]}}